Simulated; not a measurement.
{"formula": "Sc2InAl", "space_group": "P4/mmm", "property": "relaxed structure and formation energy", "method": {"name": "r²SCAN", "program": "dft", "known_error": "On alloys and other crystals with few anions or none in our tests, it missed measured formation enthalpies by 0.05 eV per atom and volumes by 1.5% on average. Its competing phases and elements may have used any of our builds. Put on one zero, their energies agreed within 0.13 meV per atom in nine of ten, but about one magnetic run in fifty ended in another state."}, "notes": ["A learned potential took the relaxation's first steps, and DFT finished it. No distortion of lower symmetry was looked for, except any that an order of spins or orbitals brings, so the crystal may be unstable against one.", "The hull is built from a list of measured and predicted phases of these elements, in the same method. Most of those were relaxed by a learned potential and then loosely by DFT, which in a few left the potential's cell as it was.", "In our tests the cohesive energies of 22 transition metals missed by 0.4 eV per atom on average, and a compound carries its elements' errors in proportion.", "The states at the Fermi level are averaged over about 0.1 eV.", "The formation energy is relative to hcp Sc (ferromagnetic in r²SCAN, unlike the real metal; the moments lower that metal by about 40 meV per Sc atom), tetragonal In and fcc Al.", "Our list of phases has no other structure of this formula, so none was compared.", "r²SCAN can give a metal moments that are too large, or that the real one lacks, and can choose the wrong order."], "values": {"formation_energy_eV_per_atom": -0.508, "energy_above_hull_meV_per_atom": 9, "cohesive_energy_eV_per_atom": 4.02, "band_gap_eV": 0.0, "states_at_fermi_level_per_eV_per_atom": 0.54, "unenhanced_sommerfeld_coefficient_mJ_per_K2_per_mol_of_atoms": 1.28, "density_g_per_cm3": 4.62, "volume_Å3_per_atom": 20.8, "magnetic_order": "antiferromagnetic", "kind_of_order_is_decided_in_this_method": true, "net_moment_μB_per_formula_unit": 0.0, "dimensions_of_bonding": 3, "is_polar": false, "nearest_neighbours_Å": {"Sc–Al": 2.99, "In–In": 3.12}, "neighbours": {"Sc": "4 Al at 2.99 Å, 4 Sc at 3.12 Å and 4 In at 3.15 Å [cuboctahedron]", "In": "4 In at 3.12 Å and 8 Sc at 3.15 Å [cuboctahedron]", "Al": "8 Sc at 2.99 Å and 4 Al at 3.12 Å [cuboctahedron]"}, "lowest_mixture_of_other_formulas": [{"formula": "ScAl2", "space_group": "Fd-3m", "share_of_atoms": 0.375, "formation_energy_eV_per_atom": -0.53, "structure_is_from": "the Materials Project"}, {"formula": "Sc2In", "space_group": "P6_3/mmc", "share_of_atoms": 0.375, "formation_energy_eV_per_atom": -0.477, "structure_is_from": "the Materials Project"}, {"formula": "ScIn", "space_group": "P4/mmm", "share_of_atoms": 0.25, "formation_energy_eV_per_atom": -0.556, "structure_is_from": "the Materials Project"}], "energy_above_that_mixture_meV_per_atom": 9}, "structure": {"cell": {"a": 3.121, "c": 8.545}, "sites": [["Sc", "2g", 0, 0, 0.2632], ["In", "1c", 0.5, 0.5, 0], ["Al", "1d", 0.5, 0.5, 0.5]], "relaxed_in": "r²SCAN", "before_relaxation": {"source": "a calculated one from the Alexandria database", "space_group": "P4/mmm", "cell": {"a": 3.134, "c": 8.528}, "sites": [["Sc", "2g", 0, 0, 0.2675], ["In", "1c", 0.5, 0.5, 0], ["Al", "1d", 0.5, 0.5, 0.5]]}}, "notes_on_the_results": {"notes": ["The relaxed crystal is itself among the listed phases, one from Alexandria."]}, "run_times": {"relaxation_and_ground_state": ["The learned potential PET-MAD, first guess at the structure, which DFT may not use (4 atoms): 10 s on 4 vCPUs (AMD EPYC).", "r²SCAN single point (4 atoms, 100 k-points, spin-polarised): 6 s on 4 vCPUs (Intel Xeon 6975P-C).", "r²SCAN relaxation, 3 runs (spin-polarised): from 18 s (4 atoms, 432 k-points, 7 steps) to 81 s (4 atoms, 2,560 k-points, 5 steps) on 4 vCPUs (Intel Xeon), summing to 2.3 min.", "r²SCAN relaxation, 2 runs (4 atoms, 2,700 k-points, spin-polarised): 4 s (5 steps) and 5 s (6 steps) on one H100 GPU.", "r²SCAN single point, 15 runs (light settings): from 5 s (4 atoms, 486 k-points) to 16 s (8 atoms, 300 k-points, spin-polarised) on 4 vCPUs (AMD EPYC), summing to 2.6 min.", "r²SCAN single point, 3 runs (8 atoms, spin-polarised): from 6 s (400 k-points, light settings) to 11 s (1,350 k-points) on 16 vCPUs (AMD EPYC), summing to 24 s.", "r²SCAN single point with band energies (4 atoms, 2,700 k-points, bands at 247 k-points, spin-polarised): 38 s on 4 vCPUs (AMD EPYC 9R45).", "Together these used 29 vCPU-minutes and 9 s of an H100."]}}